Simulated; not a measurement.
{"formula": "Rb6NpO6", "space_group": "R-3", "property": "magnetic ground state among collinear orders", "method": {"name": "r²SCAN", "program": "dft", "known_error": "On compounds of Ce, Yb and the actinides in our tests, it told rightly whether a magnet has a net moment or is an antiferromagnet in 29 of 41, and gave moments to 30 of 43 that have no magnetic order."}, "notes": ["The moments are spins alone, and a site's is that within a sphere whose radius is about 0.4 of its atom's shortest bond.", "The values with spin–orbit coupling rest on a further run, with no atom moved and the spins started along c. All the others leave it out. A small change in an actinide's spin doesn't show that the coupling matters little.", "A partly filled 5f shell has several states in r²SCAN, and a calculation can end in one that is up to 0.1 eV per atom above the lowest, with another gap and another ranking of the magnetic orders.", "The moments on neptunium are the spins alone, without the orbital moment, which opposes the spin and is usually as large or larger. The real moments on neptunium, and their order, may be quite different, or they may vanish.", "r²SCAN puts the filled 5f levels of neptunium too high and the empty ones too low, so the real gap may be much wider than r²SCAN's, as it was by 1.5 to 2 eV in our tests of three dioxides.", "With spin–orbit coupling a gap in r²SCAN is usually too narrow, so it needn't be nearer the real one than the gap without."], "caution": "Some of these results are doubtful; see the notes after them.", "structure": {"cell": {"a": 10.47, "c": 8.863}, "sites": [["Rb", "18f", 0.0474, 0.255, 0.6666], ["Np", "3a", 0, 0, 0], ["O", "18f", 0.0345, 0.1786, 0.1366]], "relaxed_in": "r²SCAN", "starting_structure": "a guess, made by putting other elements into another crystal's structure, and relaxing or resizing it with learned potentials"}, "values": {"magnetic_order": "ferromagnetic", "kind_of_order_is_decided_in_this_method": false, "net_moment_μB_per_formula_unit": 1.0, "magnetisation_T": 0.042, "site_moments_μB": {"Np": 1.06, "O": -0.05}, "with_spin_orbit": {"sizes_of_spin_moments_μB": {"Np": 0.98}, "net_spin_moment_μB_per_formula_unit": 0.95}, "without_it_on_the_same_k_points": {"sizes_of_spin_moments_μB": {"Np": 1.06}, "net_spin_moment_μB_per_formula_unit": 1.0}, "list_of_orders": [{"order": "spins opposed in 1/3 of the Np–Np pairs at 6.73 Å", "energy_meV_per_magnetic_atom": 0.0}, {"order": "spins opposed in 2/3 of the Np–Np pairs at 6.73 Å", "energy_meV_per_magnetic_atom": 0.0}, {"order": "parallel spins", "energy_meV_per_magnetic_atom": 0}, {"order": "spins opposed in all of the Np–Np pairs at 6.73 Å", "energy_meV_per_magnetic_atom": 0.1}]}, "ground_state": {"method": "r²SCAN", "program": "dft", "energy_above_hull_meV_per_atom": 0}, "notes_on_the_results": {"notes": ["By their coarse meshes of k-points, the list's energies can be several meV off.", "The lowest orders that were compared lie within 1 meV per magnetic atom of each other, so in this method the crystal would order only below about 10 K, if at all, unless other pairs of spins couple more strongly.", "The magnetic order is undecided, since the lowest states are too close to rank with confidence. One of them has opposed spins and no net moment, and the values are for another.", "This is the lowest state found from five collinear starts. The list's distances and energies, per Np, are from rougher runs with fewer k-points, on the structure relaxed from parallel spins. With the full k-points, and relaxed only where that promised a gain, the best other state lies within 0.1 meV per Np of it. The list leaves out the state without moments, which lies at +661."]}}